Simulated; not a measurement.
{"formula": "AgNiF4", "space_group": "Cmmm", "property": "Bader charges", "method": {"name": "r²SCAN+U (U = 2.4 eV on Ni), with Bader's analysis of the density", "program": "our DFT code", "known_error": "In our tests on over 100 crystals, our DFT code's and VASP's mean charges of an element differed by 0.01 e in the median, and by about 0.3 e at most, in perchlorates, where our DFT code's match a calculation with all the electrons."}, "notes": ["A Bader charge is not an oxidation state: in a salt it's usually smaller, and in an alloy it also counts how the atoms share the space.", "Our own script averages the atoms' charges, and gives any maximum of the density on a bond between two like atoms of a non-metal or metalloid to those atoms.", "Electrons between the atoms, as in an electride, count as an atom's unless the density has a maximum there.", "The remaining notes are on the crystal's structure and ground state.", "r²SCAN+U can choose the wrong magnetic order, or give one to a crystal that really has none."], "caution": "The crystal's structure or ground state is in some doubt; see the notes after the results.", "structure": {"cell": {"a": 6.764, "b": 7.072, "c": 3.21}, "sites": [["Ag", "2a", 0, 0, 0], ["Ni", "2c", 0.5, 0, 0.5], ["F", "4g", 0.3119, 0, 0], ["F", "4j", 0, 0.2279, 0.5]], "relaxed_in": "r²SCAN+U (U = 2.4 eV on Ni)", "starting_structure": "a calculated one from the Open Quantum Materials Database"}, "values": {"mean_charges_e": {"Ag": 1.26, "Ni": 1.53, "F": -0.7}, "mean_basin_volumes_Å3": {"Ag": 14.8, "Ni": 8.9, "F": 13.3}}, "ground_state": {"method": "r²SCAN+U", "program": "our DFT code", "energy_above_hull_meV_per_atom": 68, "magnetic_order": "ferrimagnetic"}, "notes_on_the_results": {"notes": ["The remaining notes are on the crystal's structure and ground state.", "Another structure of this formula, one from Alexandria in space group P2_1/c, lies 45 meV per atom below the crystal.", "The crystal comes out as a metal with its U, which suits insulators: a U favours moments, and an order of charges or orbitals that would open a gap can be missed."]}, "run_times": {"this_property": ["Our DFT code, r²SCAN+U single point with Bader charges (6 atoms, 1,152 k-points, spin-polarised): 60 s on 4 vCPUs (Intel Xeon)."]}}